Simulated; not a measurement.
{"molecule": "ScCl2(NHtBu)", "what": "How (tert-butylamido)dichloroscandium ionises, takes up an electron and breaks into ions, in the gas", "formula": "C4H10Cl2NSc", "ligands": {"NHtBu": "tert-butylamido"}, "about": "Each species is calculated as one molecule in vacuum, in its lowest form found. Molecules are chosen to fill series, and some have never been made.", "series": ["The ions of MCl2(NHtBu), in the gas", "The ions of ScCl2X, in the gas", "Ions by the loss of Cl from MCl2(NHtBu), in the gas", "Ions by the loss of Cl from ScCl2X, in the gas", "Ions by the loss of NHtBu from MCl2(NHtBu), in the gas", "Ions by the loss of X from ScCl2X, in the gas"], "method": {"program": "PySCF 2.15.1, with density fitting. Our own code converges most of its orbitals, by direct minimisation, moves the atoms, and does some of its sums in a faster order.", "structures": "Relaxed in ωB97X-D3(BJ) and def2-TZVP (def2-SVP on C and H past 12 atoms), with core potentials beyond Kr, and with diffuse s and p functions for an anion. Differences of its forces gave the harmonic vibrations. Hirshfeld's charges and spins rest on spherical, spin-restricted Hartree–Fock atoms in their ground configurations, with fractional fillings.", "search": "A neutral's shapes, conformers and spins were searched with the learned potential OrbMol-v2, and then with DFT. Each ion was relaxed in its likely spins, first in def2-SVP, from the neutral's structure, from forms that the potential proposed and, with up to 8 atoms, from stretched and bent ones. It's the lowest form that any start reached, even if its bonds changed. Other isomers weren't searched for, and may lie lower. For ScCl(NHtBu), a low form with other bonds that the search had passed over was then tried in ωB97M-V. Whatever its spin, such a further form is given only if, with the shared terms, it's over 0.05 eV below the first in ωB97M-V, and below it in another functional too.", "energies": "Differences of single points on those structures, with all electrons and scalar relativity (X2C), in x2c-TZVPPall with diffuse s, p and d functions (on H, x2c-TZVPall with a diffuse s). Each electronic state is the lowest found in ωB97X-D3(BJ), and the other methods start from it. Open shells are unrestricted, and so is a singlet where that was found to lower it. The main method is ωB97M-V, whose VV10 term is added after convergence, and B2GP-PLYP is a double hybrid. Each species has the spin that is lowest in ωB97M-V, unless all three other functionals put another lower. PBE0, and r²SCAN more so, tend to spread a hole or an extra electron too widely, which makes such ions too stable. An anion counts only if it holds its electron, in ωB97M-V and at its own structure, since the energy of one that doesn't depends on the basis.", "CCSD(T)": "On BHandHLYP's determinant of the same state, in x2c-QZVPPall with diffuse s to f functions (on H, x2c-TZVPPall with diffuse s and p). The empty orbitals are cut to the natural ones with fillings over about 10⁻⁴, and MP2 adds the rest. The valence is correlated, with the outer core of groups 1 to 12 and the filled d shell of groups 13 and 14. It isn't extrapolated to a complete basis.", "shared_terms": "Every method's value includes the same spin–orbit shift, from two-component X2C with Boettger's screening, in a split-valence basis, with 30% exact and 70% non-collinear Slater exchange, whose spin part is scaled where a transition metal's spin would otherwise change. In tests that scaling itself lowered a state by up to 0.14 eV (2% of an ionisation energy), and which states had it isn't recorded. The shift can also miss much of a degenerate level's lowering, which matters most in small radicals of heavy metals. Adiabatic values and thresholds are for 0 K, with the same unscaled zero-point energies. Vertical ones have none. An affinity is positive where the anion lies below the neutral.", "neutrals_whose_search_was_refined_in_PBE0-D3(BJ)_in_dft": ["ScCl2(NHtBu)", "ScCl2", "NHtBu"]}, "checks_against_measurements": ["On 24 measured vertical ionisation energies of transition metals' compounds (d⁰ and d¹⁰ halides and oxides, metallocenes and two carbonyls), ωB97M-V is off by a mean of 0.22 eV (2.3%), which passes the limit of 5% that was set beforehand, as do its trends. It had no case like this one, so this counts as unchecked.", "On 23 measured adiabatic ionisation energies of transition metals' compounds (small oxides, carbonyls, Cp compounds and three monofluorides), ωB97M-V is off by a mean of 0.22 eV (2.9%), which passes the limit of 5% that was set beforehand, as do its trends. It had no case like this one, so this counts as unchecked.", "On 36 measured adiabatic electron affinities of transition metals' compounds (mostly oxides and carbonyls, with only two halides), ωB97M-V is off by a mean of 0.20 eV (9.8%), which passes the limit of 12% that was set beforehand, as do its trends. It had no case like this one, so this counts as unchecked.", "On 14 measured vertical detachment energies (two thirds of them of metal halides' closed-shell anions), ωB97M-V is off by a mean of 0.13 eV (2.7%), but that is too few to judge. It gave no value for 1 more. Its mean signed error is -2.0%, and its largest is 0.22 eV. Its differences between related molecules are 17% off, and 5 of the 5 that are clearly not zero have the right sign. The other methods' mean errors are PBE0-D3(BJ) 11.1% on 14, r²SCAN-D4 15.0% on 14, B2GP-PLYP-D3(BJ) 5.4% on 14, CCSD(T) 1.2% on 14.", "On 16 measured thresholds of dissociative ionisation (of halomethanes, three hydrides and three carbonyls), ωB97M-V is off by a mean of 0.25 eV (2.1%), which passes the limit of 3% that was set beforehand, as do its trends. It had no case like this one, so this counts as unchecked.", "Vertical affinities and the other thresholds have no check of their own."], "check_of_the_search": "120 of these molecules, of up to 25 atoms, were drawn at random and calculated again from other starts, with twice the search. Of 63 main-group ones, 59 kept their ionisation energies and adiabatic affinity within 0.05 eV (about 0.5% of an ionisation energy), and in 1 a value changed by over 0.2 eV or only one search found the ion. Of 57 with a transition metal, 54 kept their ionisation energies and adiabatic affinity within 0.05 eV (about 0.5% of an ionisation energy), and in none a value changed by over 0.2 eV or only one search found the ion.", "check_in_a_second_code": "Psi4 1.11 repeated ωB97M-V's single points for 56 small molecules drawn at random, from its own first guess and with no search for the electronic state. Of 99 adiabatic ionisation energies and affinities, 88 agree within 0.02 eV (about 0.2% of an ionisation energy, or 1% of an affinity), and 9 differ by over 0.1 eV. In 8 of those Psi4's total energies are the higher, as they would be if it stopped in a higher state. The median difference is 0.3 meV. ", "doubts": ["Some of these results are doubtful; see the notes after them."], "ionisation": {"vertical_ionisation_energy": {"eV": {"ωB97M-V": 9.15, "PBE0-D3(BJ)": 8.97, "r²SCAN-D4": 8.91, "B2GP-PLYP-D3(BJ)": 9.17, "CCSD(T)": 9.25}, "agreement": "They agree on its sign, and span 0.34 eV (4% of ωB97M-V's).", "of_which_eV": {"spin–orbit": 0.0}}, "adiabatic_ionisation_energy": {"the_ion_is": "rearranged", "eV": {"ωB97M-V": 8.29, "PBE0-D3(BJ)": 8.13, "r²SCAN-D4": 8.06, "B2GP-PLYP-D3(BJ)": 8.26, "CCSD(T)": 8.32}, "agreement": "They agree on its sign, and span 0.26 eV (3% of ωB97M-V's).", "of_which_eV": {"zero-point": -0.02, "spin–orbit": 0.0}}, "the_ion's_relaxation_from_the_neutral's_structure_in_ωB97M-V_eV": -0.84, "the_orbital_that_is_emptied_in_ωB97M-V": {"percent_on": {"N 2p": 70, "Sc 3d": 12, "C 2p": 11, "beyond the free atoms' filled and partly filled shells": 4}, "rms_radius_Å": 1.5, "without_that_electron_it_is_a": "doublet"}, "notes": ["ScCl2(NHtBu)⁺ has 1 new Sc–C contact at a bonding distance (2.57 Å).", "A spectrum is unlikely to show the adiabatic value, since that form is so unlike the neutral, and a barrier may lie between them."]}, "attachment": {"vertical_electron_affinity": {"eV": {"ωB97M-V": 0.87, "PBE0-D3(BJ)": 0.93, "r²SCAN-D4": 0.95, "B2GP-PLYP-D3(BJ)": 0.82}, "agreement": "They agree on its sign, and span 0.13 eV (15% of ωB97M-V's).", "no_value": {"CCSD(T)": "Its run crashed, or ran out of time or memory."}, "of_which_eV": {"spin–orbit": 0.0}}, "adiabatic_electron_affinity": {"eV": {"ωB97M-V": 1.16, "PBE0-D3(BJ)": 1.13, "r²SCAN-D4": 1.16, "B2GP-PLYP-D3(BJ)": 1.04, "CCSD(T)": 1.06}, "agreement": "They agree on its sign, and span 0.12 eV (10% of ωB97M-V's).", "of_which_eV": {"zero-point": 0.05, "spin–orbit": 0.0}}, "anion's_vertical_detachment_energy": {"eV": {"ωB97M-V": 1.37, "PBE0-D3(BJ)": 1.36, "r²SCAN-D4": 1.35, "B2GP-PLYP-D3(BJ)": 1.24, "CCSD(T)": 1.26}, "agreement": "They agree on its sign, and span 0.13 eV (9% of ωB97M-V's).", "of_which_eV": {"spin–orbit": 0.0}}, "the_ion's_relaxation_from_the_neutral's_structure_in_ωB97M-V_eV": -0.24, "the_extra_electron's_orbital_in_the_relaxed_anion_in_ωB97M-V": {"percent_on": {"Sc 3d": 57, "Sc 4s": 28, "beyond the free atoms' filled and partly filled shells": 15}, "rms_radius_Å": 1.7, "without_that_electron_it_is_a": "singlet"}}, "breaking": {"a_threshold_is": "The least energy that an electron has to bring, for two parts at rest in their lowest forms. An ion can appear later than that, since no barrier or rate of breaking is calculated, and attachment happens only at the molecule's resonances, which aren't calculated either. A negative threshold means that the step gives out energy. To break a bond into neutrals or an ion pair, an electron usually has to excite the molecule first, which can take several eV more than the energy given. Only the breaks that are listed were calculated, and another, such as one within a ligand or the loss of H2 or HX, may need less.", "breaks": [{"parts": [{"species": "ScCl(NHtBu)", "name": "(tert-butylamido)chloroscandium", "spins": {"ScCl(NHtBu)": "doublet", "ScCl(NHtBu)⁺": "singlet", "ScCl(NHtBu)⁻": "singlet"}, "in_ωB97M-V_eV": {"adiabatic ionisation energy": 5.78, "adiabatic electron affinity, to ScCl(NHtBu)⁻ (rearranged)": 1.02}, "notes": ["ScCl(NHtBu) has 1 further Sc–C contact at a bonding distance (2.54 Å).", "ScCl(NHtBu)⁻ has 1 stretched or broken Sc–C bond (3.52 Å).", "In the search's def2-SVP, the lowest form with the neutral's bonds is a singlet 0.1 eV higher, which may not be a minimum."]}, {"species": "Cl", "name": "chlorine atom", "spins": {"Cl": "doublet", "Cl⁺": "triplet", "Cl⁻": "singlet"}, "in_ωB97M-V_eV": {"adiabatic ionisation energy": 12.99, "adiabatic electron affinity": 3.59}}], "thresholds": [{"bond dissociation energy at 0 K": "ScCl2(NHtBu) → ScCl(NHtBu) + Cl", "eV": {"ωB97M-V": 5.34, "PBE0-D3(BJ)": 5.29, "r²SCAN-D4": 5.36, "B2GP-PLYP-D3(BJ)": 5.43, "CCSD(T)": 5.43}, "agreement": "They agree on its sign, and span 0.14 eV (3% of ωB97M-V's).", "of_which_eV": {"zero-point": -0.05, "spin–orbit": -0.04}}, {"dissociative ionisation": "e⁻ + ScCl2(NHtBu) → ScCl(NHtBu)⁺ + Cl + 2 e⁻", "eV": {"ωB97M-V": 11.12, "PBE0-D3(BJ)": 11.03, "r²SCAN-D4": 11.07, "B2GP-PLYP-D3(BJ)": 11.11, "CCSD(T)": 11.15}, "agreement": "They agree on its sign, and span 0.12 eV (1% of ωB97M-V's).", "of_which_eV": {"zero-point": -0.03, "spin–orbit": -0.04}, "dissociation_energy_of_ScCl2(NHtBu)⁺_into_these_in_ωB97M-V_eV": 2.83}, {"dissociative ionisation": "e⁻ + ScCl2(NHtBu) → ScCl(NHtBu) + Cl⁺ + 2 e⁻", "eV": {"ωB97M-V": 18.32, "PBE0-D3(BJ)": 18.26, "r²SCAN-D4": 18.39, "B2GP-PLYP-D3(BJ)": 18.32, "CCSD(T)": 18.33}, "agreement": "They agree on its sign, and span 0.13 eV (1% of ωB97M-V's).", "of_which_eV": {"zero-point": -0.05, "spin–orbit": -0.01}, "dissociation_energy_of_ScCl2(NHtBu)⁺_into_these_in_ωB97M-V_eV": 10.04}, {"dissociative attachment": "e⁻ + ScCl2(NHtBu) → ScCl(NHtBu)⁻ (rearranged) + Cl", "eV": {"ωB97M-V": 4.32, "PBE0-D3(BJ)": 4.42, "r²SCAN-D4": 4.6, "B2GP-PLYP-D3(BJ)": 4.38, "CCSD(T)": 4.25}, "agreement": "They agree on its sign, and span 0.35 eV (8% of ωB97M-V's).", "of_which_eV": {"zero-point": -0.09, "spin–orbit": -0.04}, "dissociation_energy_of_ScCl2(NHtBu)⁻_into_these_in_ωB97M-V_eV": 5.48}, {"dissociative attachment": "e⁻ + ScCl2(NHtBu) → ScCl(NHtBu) + Cl⁻", "eV": {"ωB97M-V": 1.75, "PBE0-D3(BJ)": 1.77, "r²SCAN-D4": 1.79, "B2GP-PLYP-D3(BJ)": 1.92, "CCSD(T)": 1.91}, "agreement": "They agree on its sign, and span 0.17 eV (10% of ωB97M-V's).", "of_which_eV": {"zero-point": -0.05, "spin–orbit": 0.0}, "dissociation_energy_of_ScCl2(NHtBu)⁻_into_these_in_ωB97M-V_eV": 2.92}, {"ion pair": "e⁻ + ScCl2(NHtBu) → ScCl(NHtBu)⁺ + Cl⁻ + e⁻", "eV": {"ωB97M-V": 7.53, "PBE0-D3(BJ)": 7.51, "r²SCAN-D4": 7.5, "B2GP-PLYP-D3(BJ)": 7.6, "CCSD(T)": 7.63}, "agreement": "They agree on its sign, and span 0.13 eV (2% of ωB97M-V's).", "of_which_eV": {"zero-point": -0.03, "spin–orbit": 0.0}}]}, {"parts": [{"species": "ScCl2", "name": "scandium dichloride", "spins": {"ScCl2": "doublet", "ScCl2⁺": "singlet", "ScCl2⁻": "singlet"}, "in_ωB97M-V_eV": {"adiabatic ionisation energy": 7.17, "adiabatic electron affinity": 1.57}}, {"species": "NHtBu", "name": "tert-butylaminyl radical", "spins": {"NHtBu": "doublet", "NHtBu⁺": "singlet", "NHtBu⁻": "singlet"}, "in_ωB97M-V_eV": {"adiabatic ionisation energy, to NHtBu⁺ (rearranged)": 4.91, "adiabatic electron affinity": 0.74}, "notes": ["NHtBu⁺ has 1 stretched or broken C–C bond (2.46 Å) and 1 new C–N contact at a bonding distance (1.47 Å).", "In the search's def2-SVP, the lowest form with the neutral's bonds is a triplet 4.4 eV higher, which may not be a minimum."]}], "thresholds": [{"bond dissociation energy at 0 K": "ScCl2(NHtBu) → ScCl2 + NHtBu", "eV": {"ωB97M-V": 4.13, "PBE0-D3(BJ)": 4.17, "r²SCAN-D4": 4.12, "B2GP-PLYP-D3(BJ)": 4.4, "CCSD(T)": 4.61}, "agreement": "They agree on its sign, and span 0.49 eV (12% of ωB97M-V's).", "of_which_eV": {"zero-point": -0.11, "spin–orbit": 0.0}}, {"dissociative ionisation": "e⁻ + ScCl2(NHtBu) → ScCl2⁺ + NHtBu + 2 e⁻", "eV": {"ωB97M-V": 11.3, "PBE0-D3(BJ)": 11.18, "r²SCAN-D4": 11.06, "B2GP-PLYP-D3(BJ)": 11.42, "CCSD(T)": 11.53}, "agreement": "They agree on its sign, and span 0.47 eV (4% of ωB97M-V's).", "of_which_eV": {"zero-point": -0.09, "spin–orbit": 0.0}, "dissociation_energy_of_ScCl2(NHtBu)⁺_into_these_in_ωB97M-V_eV": 3.02}, {"dissociative ionisation": "e⁻ + ScCl2(NHtBu) → ScCl2 + NHtBu⁺ (rearranged) + 2 e⁻", "eV": {"ωB97M-V": 9.04, "PBE0-D3(BJ)": 9.12, "r²SCAN-D4": 9.16, "B2GP-PLYP-D3(BJ)": 9.32, "CCSD(T)": 9.65}, "agreement": "They agree on its sign, and span 0.61 eV (7% of ωB97M-V's).", "of_which_eV": {"zero-point": 0.0, "spin–orbit": 0.0}, "dissociation_energy_of_ScCl2(NHtBu)⁺_into_these_in_ωB97M-V_eV": 0.75}, {"dissociative attachment": "e⁻ + ScCl2(NHtBu) → ScCl2⁻ + NHtBu", "eV": {"ωB97M-V": 2.56, "PBE0-D3(BJ)": 2.67, "r²SCAN-D4": 2.68, "B2GP-PLYP-D3(BJ)": 2.78, "CCSD(T)": 2.85}, "agreement": "They agree on its sign, and span 0.29 eV (11% of ωB97M-V's).", "of_which_eV": {"zero-point": -0.12, "spin–orbit": 0.0}, "dissociation_energy_of_ScCl2(NHtBu)⁻_into_these_in_ωB97M-V_eV": 3.73}, {"dissociative attachment": "e⁻ + ScCl2(NHtBu) → ScCl2 + NHtBu⁻", "eV": {"ωB97M-V": 3.39, "PBE0-D3(BJ)": 3.56, "r²SCAN-D4": 3.49, "B2GP-PLYP-D3(BJ)": 3.68, "CCSD(T)": 3.8}, "agreement": "They agree on its sign, and span 0.41 eV (12% of ωB97M-V's).", "of_which_eV": {"zero-point": -0.16, "spin–orbit": 0.0}, "dissociation_energy_of_ScCl2(NHtBu)⁻_into_these_in_ωB97M-V_eV": 4.56}, {"ion pair": "e⁻ + ScCl2(NHtBu) → ScCl2⁻ + NHtBu⁺ (rearranged) + e⁻", "eV": {"ωB97M-V": 7.47, "PBE0-D3(BJ)": 7.62, "r²SCAN-D4": 7.72, "B2GP-PLYP-D3(BJ)": 7.7, "CCSD(T)": 7.89}, "agreement": "They agree on its sign, and span 0.42 eV (6% of ωB97M-V's).", "of_which_eV": {"zero-point": -0.01, "spin–orbit": 0.0}}]}], "notes": ["In ωB97M-V the lowest dissociative ionisation here is e⁻ + ScCl2(NHtBu) → ScCl2 + NHtBu⁺ (rearranged) + 2 e⁻, at 9.04 eV. It's the lowest in the other methods too.", "Of the thresholds given, the lowest whose ion keeps its own bonds is e⁻ + ScCl2(NHtBu) → ScCl(NHtBu)⁺ + Cl + 2 e⁻, at 11.12 eV.", "In ωB97M-V the lowest dissociative attachment here is e⁻ + ScCl2(NHtBu) → ScCl(NHtBu) + Cl⁻, at 1.75 eV. It's the lowest in the other methods too."]}, "structures": [{"species": "ScCl2(NHtBu)", "spin": "singlet", "in_ωB97X-D3(BJ)": {"parts": [{"part": "Sc", "count": 1, "Hirshfeld_charge_e": 0.67}, {"part": "Cl", "count": 2, "distances_Å": {"Sc–Cl": 2.31}, "Hirshfeld_charge_e": -0.28}, {"part": "NHtBu", "count": 1, "distances_Å": {"Sc–N": 1.936}, "Hirshfeld_charge_e": -0.11}], "angles_degrees": {"Cl–Sc–Cl": [125], "Cl–Sc–N": [112, 123]}, "zero_point_energy_eV": 3.833, "atoms_Å": "Sc 0.000 0.000 0.000; Cl -1.028 -1.451 1.475; Cl 2.210 0.642 0.120; C -2.201 0.211 -3.511; C -2.261 0.793 -2.092; C -2.808 2.227 -2.136; C -3.157 -0.080 -1.208; N -0.912 0.802 -1.508; H -1.811 -0.819 -3.490; H -3.200 0.195 -3.976; H -1.538 0.815 -4.152; H -3.820 2.252 -2.570; H -2.854 2.654 -1.121; H -2.159 2.873 -2.750; H -4.183 -0.114 -1.607; H -2.780 -1.114 -1.158; H -3.207 0.316 -0.181; H -0.298 1.396 -2.065"}}, {"species": "ScCl2(NHtBu)⁺", "spin": "doublet", "⟨S²⟩_in_ωB97M-V": 0.75, "starts_relaxed": {"by the learned potential": 26, "by DFT": 2}, "in_ωB97X-D3(BJ)": {"parts": [{"part": "Sc", "count": 1, "Hirshfeld_charge_e": 0.69, "Hirshfeld_spin": 0.03}, {"part": "Cl", "count": 2, "distances_Å": {"Sc–Cl": 2.234}, "Hirshfeld_charge_e": -0.17, "Hirshfeld_spin": 0.01}, {"part": "NHtBu", "count": 1, "distances_Å": {"Sc–N": 2.18}, "Hirshfeld_charge_e": 0.63, "Hirshfeld_spin": 0.95}], "angles_degrees": {"Cl–Sc–Cl": [128], "Cl–Sc–N": [114]}, "zero_point_energy_eV": 3.809, "atoms_Å": "Sc 0.000 0.000 0.000; Cl 0.364 -2.148 0.491; Cl -1.627 1.335 0.748; C 2.061 2.730 -2.086; C 2.118 1.281 -1.559; C 2.237 1.255 -0.022; C 3.273 0.496 -2.216; N 0.873 0.622 -1.899; H 1.219 3.286 -1.646; H 2.998 3.241 -1.819; H 1.964 2.743 -3.182; H 1.425 1.835 0.474; H 2.327 0.220 0.378; H 3.157 1.748 0.321; H 4.225 0.976 -1.946; H 3.179 0.509 -3.312; H 3.295 -0.549 -1.872; H 0.695 0.594 -2.904"}}, {"species": "ScCl2(NHtBu)⁻", "spin": "doublet", "⟨S²⟩_in_ωB97M-V": 0.75, "starts_relaxed": {"by the learned potential": 26, "by DFT": 2}, "in_ωB97X-D3(BJ)": {"parts": [{"part": "Sc", "count": 1, "Hirshfeld_charge_e": 0.2, "Hirshfeld_spin": 0.92}, {"part": "Cl", "count": 2, "distances_Å": {"Sc–Cl": 2.416}, "Hirshfeld_charge_e": -0.41, "Hirshfeld_spin": 0.02}, {"part": "NHtBu", "count": 1, "distances_Å": {"Sc–N": 2.047}, "Hirshfeld_charge_e": -0.38, "Hirshfeld_spin": 0.04}], "angles_degrees": {"Cl–Sc–Cl": [126], "Cl–Sc–N": [112, 122]}, "zero_point_energy_eV": 3.781, "atoms_Å": "Sc 0.000 0.000 0.000; Cl -0.528 1.750 1.580; Cl 0.421 0.316 -2.360; C 1.434 -3.817 1.308; C 0.266 -3.225 0.493; C 0.634 -3.242 -0.996; C -0.987 -4.098 0.712; N 0.012 -1.849 0.880; H 1.653 -4.862 1.022; H 1.195 -3.800 2.385; H 2.339 -3.209 1.154; H 1.527 -2.622 -1.179; H 0.841 -4.267 -1.350; H -0.185 -2.822 -1.602; H -0.820 -5.149 0.413; H -1.279 -4.087 1.776; H -1.829 -3.692 0.128; H -0.229 -1.813 1.868"}}], "notes_on_the_results": {"doubts": ["ωB97M-V is 0.61 eV from CCSD(T) for e⁻ + ScCl2(NHtBu) → ScCl2 + NHtBu⁺ (rearranged) + 2 e⁻ (and over 0.35 eV for 3 more thresholds), so the main value is unsure.", "In the reference determinant of CCSD(T), ScCl(NHtBu)⁻ is a mixture of spins (⟨S²⟩ is 0.34, against 0.00 for a pure singlet), which makes CCSD(T) less sure.", "In the reference determinant of CCSD(T), ScCl2⁻ is a mixture of spins (⟨S²⟩ is 0.34, against 0.00 for a pure singlet), which makes CCSD(T) less sure."]}, "run_times": ["ωB97X-D3(BJ) relaxations of a neutral species, with its vibrations, and its single points in four functionals and with spin–orbit coupling, and its ions at that structure, its Hartree–Fock orbitals and its dipole in small fields, in PySCF, 2 runs (17 to 18 atoms): 1,265 to 1,916 s each on 8 vCPUs (AMD EPYC).", "CCSD(T) in a quadruple-zeta basis, in PySCF, 10 runs (17 to 18 atoms): 1,103 to 12,681 s each on 32 vCPUs (AMD EPYC, Intel Xeon).", "CCSD(T) in a quadruple-zeta basis, in PySCF, with no result as it ran out of memory, 2 runs: 6,394 to 15,162 s each on 32 vCPUs (AMD EPYC).", "CCSD(T) in a quadruple-zeta basis, in PySCF, with no result as it passed its time limit: 21,604 s on 60 vCPUs (Intel Xeon).", "search over the ions' shapes, conformers and spins, with the learned potential OrbMol-v2, 4 runs (3 to 18 atoms): 20 to 100 s each on 4 vCPUs (AMD EPYC, Intel Xeon).", "ωB97X-D3(BJ) relaxations of a cation, with its vibrations, and its single points in four functionals and with spin–orbit coupling, in PySCF, 2 runs (17 to 18 atoms): 739 to 1,839 s each on 8 vCPUs (AMD EPYC).", "ωB97X-D3(BJ) relaxations of an anion, with its vibrations, and its single points in four functionals and with spin–orbit coupling, in PySCF, 2 runs (17 to 18 atoms): 1,780 to 2,856 s each on 8 vCPUs (AMD EPYC, Intel Xeon).", "CCSD(T) in a quadruple-zeta basis, in PySCF (18 atoms): 17,383 s on 60 vCPUs (AMD EPYC).", "search over shapes, conformers and spins, with the learned potential OrbMol-v2 (17 atoms): 47 s on 4 vCPUs (AMD EPYC).", "ωB97X-D3(BJ) relaxations of a neutral species, with its vibrations, and its single points in four functionals and with spin–orbit coupling, and its ions at that structure, its Hartree–Fock orbitals and its dipole in small fields, in PySCF, 4 runs (1 to 17 atoms): 20 to 1,501 s each on 4 vCPUs (AMD EPYC).", "CCSD(T) in a quadruple-zeta basis, in PySCF, 3 runs (1 atoms): 6 to 10 s each on 4 vCPUs (AMD EPYC).", "ωB97X-D3(BJ) relaxations of a cation, with its vibrations, and its single points in four functionals and with spin–orbit coupling, in PySCF, 3 runs (1 to 15 atoms): 14 to 662 s each on 4 vCPUs (AMD EPYC).", "ωB97X-D3(BJ) relaxations of an anion, with its vibrations, and its single points in four functionals and with spin–orbit coupling, in PySCF, 3 runs (1 to 15 atoms): 13 to 475 s each on 4 vCPUs (AMD EPYC).", "CCSD(T) in a quadruple-zeta basis, in PySCF, 9 runs (3 to 15 atoms): 49 to 1,075 s each on 8 vCPUs (AMD EPYC)."]}